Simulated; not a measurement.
{"molecule": "MoCl3I", "what": "How trichloroiodomolybdenum ionises, takes up an electron and breaks into ions, in the gas", "formula": "Cl3IMo", "about": "Each species is calculated as one molecule in vacuum, in its lowest form found. Molecules are chosen to fill series, and some have never been made.", "series": ["The ions of MCl3I, in the gas", "The ions of MoCl3X, in the gas", "The ions of MoClₙI, in the gas", "The ions of MoCl₄₋ₙIₙ, in the gas", "Ions by the loss of Cl from MCl3I, in the gas", "Ions by the loss of Cl from MoCl3X, in the gas", "Ions by the loss of Cl from MoClₙI, in the gas", "Ions by the loss of I from MCl3I, in the gas", "Ions by the loss of X from MoCl3X, in the gas", "Ions by the loss of I from MoClₙI, in the gas"], "method": {"program": "PySCF 2.15.1, with density fitting. Our own code converges most of its orbitals, by direct minimisation, moves the atoms, and does some of its sums in a faster order.", "structures": "Relaxed in ωB97X-D3(BJ) and def2-TZVP (def2-SVP on C and H past 12 atoms), with core potentials beyond Kr, and with diffuse s and p functions for an anion. Differences of its forces gave the harmonic vibrations. Hirshfeld's charges and spins rest on spherical, spin-restricted Hartree–Fock atoms in their ground configurations, with fractional fillings.", "search": "A neutral's shapes, conformers and spins were searched with the learned potential OrbMol-v2, and then with DFT. Each ion was relaxed in its likely spins, first in def2-SVP, from the neutral's structure, from forms that the potential proposed and, with up to 8 atoms, from stretched and bent ones. It's the lowest form that any start reached, even if its bonds changed. Other isomers weren't searched for, and may lie lower.", "energies": "Differences of single points on those structures, with all electrons and scalar relativity (X2C), in x2c-TZVPPall with diffuse s, p and d functions (on H, x2c-TZVPall with a diffuse s). Each electronic state is the lowest found in ωB97X-D3(BJ), and the other methods start from it. Open shells are unrestricted, and so is a singlet where that was found to lower it. The main method is ωB97M-V, whose VV10 term is added after convergence, and B2GP-PLYP is a double hybrid. Each species has the spin that is lowest in ωB97M-V, unless all three other functionals put another lower. PBE0, and r²SCAN more so, tend to spread a hole or an extra electron too widely, which makes such ions too stable. An anion counts only if it holds its electron, in ωB97M-V and at its own structure, since the energy of one that doesn't depends on the basis.", "CCSD(T)": "On BHandHLYP's determinant of the same state, in x2c-QZVPPall with diffuse s to f functions (on H, x2c-TZVPPall with diffuse s and p). The empty orbitals are cut to the natural ones with fillings over about 10⁻⁴, and MP2 adds the rest. The valence is correlated, with the outer core of groups 1 to 12 and the filled d shell of groups 13 and 14. It isn't extrapolated to a complete basis.", "shared_terms": "Every method's value includes the same spin–orbit shift, from two-component X2C with Boettger's screening, in a split-valence basis, with 30% exact and 70% non-collinear Slater exchange, whose spin part is scaled where a transition metal's spin would otherwise change. In tests that scaling itself lowered a state by up to 0.14 eV (2% of an ionisation energy), and which states had it isn't recorded. The shift can also miss much of a degenerate level's lowering, which matters most in small radicals of heavy metals. Adiabatic values and thresholds are for 0 K, with the same unscaled zero-point energies. Vertical ones have none. An affinity is positive where the anion lies below the neutral.", "neutrals_whose_search_was_refined_in_PBE0-D3(BJ)_in_dft": ["MoCl3"]}, "checks_against_measurements": ["On 24 measured vertical ionisation energies of transition metals' compounds (d⁰ and d¹⁰ halides and oxides, metallocenes and two carbonyls), ωB97M-V is off by a mean of 0.22 eV (2.3%), which passes the limit of 5% that was set beforehand, as do its trends. It had no case like this one, so this counts as unchecked.", "On 23 measured adiabatic ionisation energies of transition metals' compounds (small oxides, carbonyls, Cp compounds and three monofluorides), ωB97M-V is off by a mean of 0.22 eV (2.9%), which passes the limit of 5% that was set beforehand, as do its trends. It had no case like this one, so this counts as unchecked.", "On 36 measured adiabatic electron affinities of transition metals' compounds (mostly oxides and carbonyls, with only two halides), ωB97M-V is off by a mean of 0.20 eV (9.8%), which passes the limit of 12% that was set beforehand, as do its trends. It had no case like this one, so this counts as unchecked.", "On 14 measured vertical detachment energies (two thirds of them of metal halides' closed-shell anions), ωB97M-V is off by a mean of 0.13 eV (2.7%), but that is too few to judge. It gave no value for 1 more. Its mean signed error is -2.0%, and its largest is 0.22 eV. Its differences between related molecules are 17% off, and 5 of the 5 that are clearly not zero have the right sign. The other methods' mean errors are PBE0-D3(BJ) 11.1% on 14, r²SCAN-D4 15.0% on 14, B2GP-PLYP-D3(BJ) 5.4% on 14, CCSD(T) 1.2% on 14.", "On 16 measured thresholds of dissociative ionisation (of halomethanes, three hydrides and three carbonyls), ωB97M-V is off by a mean of 0.25 eV (2.1%), which passes the limit of 3% that was set beforehand, as do its trends. It had no case like this one, so this counts as unchecked.", "Vertical affinities and the other thresholds have no check of their own."], "check_of_the_search": "120 of these molecules, of up to 25 atoms, were drawn at random and calculated again from other starts, with twice the search. Of 63 main-group ones, 59 kept their ionisation energies and adiabatic affinity within 0.05 eV (about 0.5% of an ionisation energy), and in 1 a value changed by over 0.2 eV or only one search found the ion. Of 57 with a transition metal, 54 kept their ionisation energies and adiabatic affinity within 0.05 eV (about 0.5% of an ionisation energy), and in none a value changed by over 0.2 eV or only one search found the ion.", "check_in_a_second_code": "Psi4 1.11 repeated ωB97M-V's single points for 56 small molecules drawn at random, from its own first guess and with no search for the electronic state. Of 99 adiabatic ionisation energies and affinities, 88 agree within 0.02 eV (about 0.2% of an ionisation energy, or 1% of an affinity), and 9 differ by over 0.1 eV. In 8 of those Psi4's total energies are the higher, as they would be if it stopped in a higher state. The median difference is 0.3 meV. ", "doubts": ["ωB97X-D3(BJ)'s bonds from iodine to heavy atoms are often 1 to 2% shorter than PBE0-D3(BJ)'s, and probably too short and stiff. We estimate that this lowers every method's vertical affinity and detachment energy by about 0.05 eV for each iodine, and by up to 0.3 eV (10 to 17%) in SnI4.", "Some of these results are doubtful; see the notes after them."], "ionisation": {"vertical_ionisation_energy": {"eV": {"ωB97M-V": 8.79, "PBE0-D3(BJ)": 8.57, "r²SCAN-D4": 8.3, "B2GP-PLYP-D3(BJ)": 8.21, "CCSD(T)": 8.44}, "agreement": "They agree on its sign, and span 0.58 eV (7% of ωB97M-V's).", "of_which_eV": {"spin–orbit": -0.09}}, "adiabatic_ionisation_energy": {"eV": {"ωB97M-V": 8.7, "PBE0-D3(BJ)": 8.49, "r²SCAN-D4": 8.31, "B2GP-PLYP-D3(BJ)": 8.21, "CCSD(T)": 8.45}, "agreement": "They agree on its sign, and span 0.49 eV (6% of ωB97M-V's).", "of_which_eV": {"zero-point": 0.01, "spin–orbit": -0.06}}, "the_ion's_relaxation_from_the_neutral's_structure_in_ωB97M-V_eV": -0.13, "the_orbital_that_is_emptied_in_ωB97M-V": {"percent_on": {"Mo 4d": 57, "Cl 3p": 25, "I 5p": 15}, "rms_radius_Å": 1.9, "without_that_electron_it_is_a": "doublet"}}, "attachment": {"vertical_electron_affinity": {"eV": {"ωB97M-V": 2.23, "PBE0-D3(BJ)": 2.06, "r²SCAN-D4": 1.85, "B2GP-PLYP-D3(BJ)": 1.93, "CCSD(T)": 2.07}, "agreement": "They agree on its sign, and span 0.38 eV (17% of ωB97M-V's).", "of_which_eV": {"spin–orbit": -0.01}}, "adiabatic_electron_affinity": {"eV": {"ωB97M-V": 3.03, "PBE0-D3(BJ)": 2.77, "r²SCAN-D4": 2.6, "B2GP-PLYP-D3(BJ)": 2.67, "CCSD(T)": 2.87}, "agreement": "They agree on its sign, and span 0.43 eV (14% of ωB97M-V's).", "of_which_eV": {"zero-point": 0.02, "spin–orbit": -0.02}}, "anion's_vertical_detachment_energy": {"eV": {"ωB97M-V": 3.64, "PBE0-D3(BJ)": 3.39, "r²SCAN-D4": 3.14, "B2GP-PLYP-D3(BJ)": 3.27, "CCSD(T)": 3.42}, "agreement": "They agree on its sign, and span 0.50 eV (14% of ωB97M-V's).", "of_which_eV": {"spin–orbit": -0.04}}, "the_ion's_relaxation_from_the_neutral's_structure_in_ωB97M-V_eV": -0.78, "the_extra_electron's_orbital_in_the_relaxed_anion_in_ωB97M-V": {"percent_on": {"Mo 4d": 61, "Cl 3p": 19, "I 5p": 16}, "rms_radius_Å": 1.9, "without_that_electron_it_is_a": "triplet"}}, "breaking": {"a_threshold_is": "The least energy that an electron has to bring, for two parts at rest in their lowest forms. An ion can appear later than that, since no barrier or rate of breaking is calculated, and attachment happens only at the molecule's resonances, which aren't calculated either. A negative threshold means that the step gives out energy. To break a bond into neutrals or an ion pair, an electron usually has to excite the molecule first, which can take several eV more than the energy given. Only the breaks that are listed were calculated, and another, such as one within a ligand or the loss of H2 or HX, may need less.", "breaks": [{"parts": [{"species": "MoCl2I", "name": "dichloroiodomolybdenum", "spins": {"MoCl2I": "quartet", "MoCl2I⁺": "triplet", "MoCl2I⁻": "quintet"}, "in_ωB97M-V_eV": {"adiabatic ionisation energy": 8.84, "adiabatic electron affinity": 2.74}}, {"species": "Cl", "name": "chlorine atom", "spins": {"Cl": "doublet", "Cl⁺": "triplet", "Cl⁻": "singlet"}, "in_ωB97M-V_eV": {"adiabatic ionisation energy": 12.99, "adiabatic electron affinity": 3.59}}], "thresholds": [{"bond dissociation energy at 0 K": "MoCl3I → MoCl2I + Cl", "eV": {"ωB97M-V": 3.35, "PBE0-D3(BJ)": 3.48, "r²SCAN-D4": 3.7, "B2GP-PLYP-D3(BJ)": 3.58, "CCSD(T)": 3.4}, "agreement": "They agree on its sign, and span 0.35 eV (10% of ωB97M-V's).", "of_which_eV": {"zero-point": -0.04, "spin–orbit": -0.04}}, {"dissociative ionisation": "e⁻ + MoCl3I → MoCl2I⁺ + Cl + 2 e⁻", "eV": {"ωB97M-V": 12.19, "PBE0-D3(BJ)": 12.15, "r²SCAN-D4": 12.18, "B2GP-PLYP-D3(BJ)": 12.07, "CCSD(T)": 12.04}, "agreement": "They agree on its sign, and span 0.15 eV (1% of ωB97M-V's).", "of_which_eV": {"zero-point": -0.03, "spin–orbit": -0.06}, "dissociation_energy_of_MoCl3I⁺_into_these_in_ωB97M-V_eV": 3.48}, {"dissociative ionisation": "e⁻ + MoCl3I → MoCl2I + Cl⁺ + 2 e⁻", "eV": {"ωB97M-V": 16.34, "PBE0-D3(BJ)": 16.45, "r²SCAN-D4": 16.73, "B2GP-PLYP-D3(BJ)": 16.47, "CCSD(T)": 16.3}, "agreement": "They agree on its sign, and span 0.43 eV (3% of ωB97M-V's).", "of_which_eV": {"zero-point": -0.04, "spin–orbit": -0.01}, "dissociation_energy_of_MoCl3I⁺_into_these_in_ωB97M-V_eV": 7.63}, {"dissociative attachment": "e⁻ + MoCl3I → MoCl2I⁻ + Cl", "eV": {"ωB97M-V": 0.61, "PBE0-D3(BJ)": 0.89, "r²SCAN-D4": 1.22, "B2GP-PLYP-D3(BJ)": 1.03, "CCSD(T)": 0.74}, "agreement": "They agree on its sign, and span 0.61 eV (100% of ωB97M-V's).", "of_which_eV": {"zero-point": -0.06, "spin–orbit": -0.02}, "dissociation_energy_of_MoCl3I⁻_into_these_in_ωB97M-V_eV": 3.63}, {"dissociative attachment": "e⁻ + MoCl3I → MoCl2I + Cl⁻", "eV": {"ωB97M-V": -0.24, "PBE0-D3(BJ)": -0.04, "r²SCAN-D4": 0.13, "B2GP-PLYP-D3(BJ)": 0.07, "CCSD(T)": -0.12}, "agreement": "They disagree on its sign, and span 0.37 eV (154% of ωB97M-V's).", "of_which_eV": {"zero-point": -0.04, "spin–orbit": 0.0}, "dissociation_energy_of_MoCl3I⁻_into_these_in_ωB97M-V_eV": 2.79}, {"ion pair": "e⁻ + MoCl3I → MoCl2I⁺ + Cl⁻ + e⁻", "eV": {"ωB97M-V": 8.6, "PBE0-D3(BJ)": 8.63, "r²SCAN-D4": 8.61, "B2GP-PLYP-D3(BJ)": 8.56, "CCSD(T)": 8.51}, "agreement": "They agree on its sign, and span 0.12 eV (1% of ωB97M-V's).", "of_which_eV": {"zero-point": -0.03, "spin–orbit": -0.03}}]}, {"parts": [{"species": "MoCl3", "name": "molybdenum trichloride", "spins": {"MoCl3": "quartet", "MoCl3⁺": "triplet", "MoCl3⁻": "quintet"}, "in_ωB97M-V_eV": {"adiabatic ionisation energy": 9.11, "adiabatic electron affinity": 2.52}}, {"species": "I", "name": "iodine atom", "spins": {"I": "doublet", "I⁺": "triplet", "I⁻": "singlet"}, "in_ωB97M-V_eV": {"adiabatic ionisation energy": 10.32, "adiabatic electron affinity": 2.92}}], "thresholds": [{"bond dissociation energy at 0 K": "MoCl3I → MoCl3 + I", "eV": {"ωB97M-V": 1.91, "PBE0-D3(BJ)": 2.2, "r²SCAN-D4": 2.38, "B2GP-PLYP-D3(BJ)": 2.36, "CCSD(T)": 2.08}, "agreement": "They agree on its sign, and span 0.47 eV (25% of ωB97M-V's).", "of_which_eV": {"zero-point": -0.03, "spin–orbit": -0.27}}, {"dissociative ionisation": "e⁻ + MoCl3I → MoCl3⁺ + I + 2 e⁻", "eV": {"ωB97M-V": 11.02, "PBE0-D3(BJ)": 11.17, "r²SCAN-D4": 11.15, "B2GP-PLYP-D3(BJ)": 11.22, "CCSD(T)": 11.06}, "agreement": "They agree on its sign, and span 0.20 eV (2% of ωB97M-V's).", "of_which_eV": {"zero-point": -0.02, "spin–orbit": -0.28}, "dissociation_energy_of_MoCl3I⁺_into_these_in_ωB97M-V_eV": 2.32}, {"dissociative ionisation": "e⁻ + MoCl3I → MoCl3 + I⁺ + 2 e⁻", "eV": {"ωB97M-V": 12.24, "PBE0-D3(BJ)": 12.56, "r²SCAN-D4": 12.76, "B2GP-PLYP-D3(BJ)": 12.63, "CCSD(T)": 12.33}, "agreement": "They agree on its sign, and span 0.52 eV (4% of ωB97M-V's).", "of_which_eV": {"zero-point": -0.03, "spin–orbit": -0.48}, "dissociation_energy_of_MoCl3I⁺_into_these_in_ωB97M-V_eV": 3.53}, {"dissociative attachment": "e⁻ + MoCl3I → MoCl3⁻ + I", "eV": {"ωB97M-V": -0.61, "PBE0-D3(BJ)": -0.2, "r²SCAN-D4": 0.07, "B2GP-PLYP-D3(BJ)": -0.03, "CCSD(T)": -0.41}, "agreement": "They disagree on its sign, and span 0.68 eV (111% of ωB97M-V's).", "of_which_eV": {"zero-point": -0.06, "spin–orbit": -0.27}, "dissociation_energy_of_MoCl3I⁻_into_these_in_ωB97M-V_eV": 2.42}, {"dissociative attachment": "e⁻ + MoCl3I → MoCl3 + I⁻", "eV": {"ωB97M-V": -1.01, "PBE0-D3(BJ)": -0.77, "r²SCAN-D4": -0.63, "B2GP-PLYP-D3(BJ)": -0.55, "CCSD(T)": -0.86}, "agreement": "They agree on its sign, and span 0.46 eV (46% of ωB97M-V's).", "of_which_eV": {"zero-point": -0.03, "spin–orbit": 0.03}, "dissociation_energy_of_MoCl3I⁻_into_these_in_ωB97M-V_eV": 2.02}, {"ion pair": "e⁻ + MoCl3I → MoCl3⁺ + I⁻ + e⁻", "eV": {"ωB97M-V": 8.1, "PBE0-D3(BJ)": 8.2, "r²SCAN-D4": 8.15, "B2GP-PLYP-D3(BJ)": 8.31, "CCSD(T)": 8.12}, "agreement": "They agree on its sign, and span 0.21 eV (3% of ωB97M-V's).", "of_which_eV": {"zero-point": -0.02, "spin–orbit": 0.02}}]}], "notes": ["In ωB97M-V the lowest dissociative ionisation here is e⁻ + MoCl3I → MoCl3⁺ + I + 2 e⁻, at 11.02 eV. It's the lowest in the other methods too.", "In ωB97M-V the lowest dissociative attachment here is e⁻ + MoCl3I → MoCl3 + I⁻, at -1.01 eV. It's the lowest in the other methods too."]}, "structures": [{"species": "MoCl3I", "spin": "triplet", "⟨S²⟩_in_ωB97M-V": 2.01, "spins_relaxed": ["singlet", "triplet"], "electronic_energies_of_other_low_spins_over_this_one_eV": {"singlet": {"ωB97M-V": 0.32, "PBE0-D3(BJ)": 0.35, "r²SCAN-D4": 0.4, "B2GP-PLYP-D3(BJ)": 0.34, "note": "This is a mixture of spins (⟨S²⟩ is 1.00 in ωB97M-V), so the pure singlet's gap may differ much. It's probably about twice as large."}}, "starts_relaxed": {"by the learned potential": 22, "by DFT": 10}, "in_ωB97X-D3(BJ)": {"parts": [{"part": "Mo", "count": 1, "Hirshfeld_charge_e": 0.54, "Hirshfeld_spin": 1.54}, {"part": "Cl", "count": 3, "distances_Å": {"Mo–Cl": 2.22}, "Hirshfeld_charge_e": -0.15, "Hirshfeld_spin": 0.11}, {"part": "I", "count": 1, "distances_Å": {"Mo–I": 2.541}, "Hirshfeld_charge_e": -0.08, "Hirshfeld_spin": 0.13}], "angles_degrees": {"Cl–Mo–Cl": [112], "Cl–Mo–I": [107]}, "zero_point_energy_eV": 0.126, "harmonic_wavenumbers_cm⁻¹": "74 76 86 100 101 266 420 454 454", "atoms_Å": "Mo 0.000 0.000 0.000; Cl 0.887 -1.773 -0.999; Cl 1.178 1.839 -0.401; Cl -0.273 -0.337 2.177; I -2.308 0.360 -1.002"}}, {"species": "MoCl3I⁺", "spin": "doublet", "⟨S²⟩_in_ωB97M-V": 0.76, "spins_relaxed": ["doublet", "quartet"], "starts_relaxed": {"by the learned potential": 26, "by DFT": 10}, "in_ωB97X-D3(BJ)": {"parts": [{"part": "Mo", "count": 1, "Hirshfeld_charge_e": 0.68, "Hirshfeld_spin": 0.74}, {"part": "Cl", "count": 3, "distances_Å": {"Mo–Cl": 2.158}, "Hirshfeld_charge_e": 0.04, "Hirshfeld_spin": 0.05}, {"part": "I", "count": 1, "distances_Å": {"Mo–I": 2.467}, "Hirshfeld_charge_e": 0.22, "Hirshfeld_spin": 0.07}], "angles_degrees": {"Cl–Mo–Cl": [107, 111, 115], "Cl–Mo–I": [107, 108]}, "zero_point_energy_eV": 0.138, "harmonic_wavenumbers_cm⁻¹": "26i 84 102 114 132 305 472 501 522", "atoms_Å": "Mo 0.000 0.000 0.000; Cl 0.869 -1.696 -1.013; Cl 1.162 1.783 -0.361; Cl -0.219 -0.210 2.136; I -2.247 0.335 -0.961"}}, {"species": "MoCl3I⁻", "spin": "quartet", "⟨S²⟩_in_ωB97M-V": 3.77, "spins_relaxed": ["doublet", "quartet"], "electronic_energies_of_other_low_spins_over_this_one_eV": {"doublet": {"ωB97M-V": 0.44, "PBE0-D3(BJ)": 0.48, "r²SCAN-D4": 0.5, "B2GP-PLYP-D3(BJ)": 0.47, "note": "This is a mixture of spins (⟨S²⟩ is 1.36 in ωB97M-V), so the pure doublet's gap may differ much."}}, "starts_relaxed": {"by the learned potential": 44, "by DFT": 19}, "in_ωB97X-D3(BJ)": {"parts": [{"part": "Mo", "count": 1, "Hirshfeld_charge_e": 0.4, "Hirshfeld_spin": 2.46}, {"part": "Cl", "count": 2, "distances_Å": {"Mo–Cl": 2.295}, "Hirshfeld_charge_e": -0.31, "Hirshfeld_spin": 0.12}, {"part": "Cl", "count": 1, "distances_Å": {"Mo–Cl": 2.36}, "Hirshfeld_charge_e": -0.38, "Hirshfeld_spin": 0.14}, {"part": "I", "count": 1, "distances_Å": {"Mo–I": 2.691}, "Hirshfeld_charge_e": -0.39, "Hirshfeld_spin": 0.15}], "angles_degrees": {"Cl–Mo–Cl": [100, 101, 115], "Cl–Mo–I": [99, 100, 142]}, "zero_point_energy_eV": 0.103, "harmonic_wavenumbers_cm⁻¹": "45 56 87 90 92 198 335 369 396", "atoms_Å": "Mo 0.000 0.000 0.000; Cl 0.958 -1.871 -0.922; Cl 1.187 1.947 -0.269; Cl 0.368 -0.396 2.297; I -1.976 0.408 -1.780"}}], "notes_on_the_results": {"doubts": ["ωB97M-V is 0.35 eV from CCSD(T) for the vertical ionisation energy, so the main value is unsure.", "CCSD(T) is unsure, since its triples move it by 0.64 eV for e⁻ + MoCl3I → MoCl3⁻ + I (and over 0.6 eV for 1 more threshold).", "The spin–orbit shift, which is only rough for a transition metal's ions, is 0.48 eV for e⁻ + MoCl3I → MoCl3 + I⁺ + 2 e⁻."]}, "run_times": ["search over shapes, conformers and spins, with the learned potential OrbMol-v2, 2 runs (4 to 5 atoms): 9 to 12 s each on 4 vCPUs (AMD EPYC).", "ωB97X-D3(BJ) relaxations of a neutral species, with its vibrations, and its single points in four functionals and with spin–orbit coupling, and its ions at that structure, its Hartree–Fock orbitals and its dipole in small fields, in PySCF, 2 runs (4 to 5 atoms): 902 to 1,342 s each on 8 vCPUs (AMD EPYC).", "CCSD(T) in a quadruple-zeta basis, in PySCF, 18 runs (4 to 5 atoms): 510 to 4,779 s each on 16 vCPUs (AMD EPYC, Intel Xeon).", "search over the ions' shapes, conformers and spins, with the learned potential OrbMol-v2, 3 runs (4 to 5 atoms): 19 to 26 s each on 4 vCPUs (AMD EPYC, Intel Xeon).", "ωB97X-D3(BJ) relaxations of a cation, with its vibrations, and its single points in four functionals and with spin–orbit coupling, in PySCF, 2 runs (4 to 5 atoms): 712 to 744 s each on 8 vCPUs (AMD EPYC, Intel Xeon).", "ωB97X-D3(BJ) relaxations of an anion, with its vibrations, and its single points in four functionals and with spin–orbit coupling, in PySCF, 2 runs (4 to 5 atoms): 975 to 1,872 s each on 8 vCPUs (AMD EPYC, Intel Xeon).", "ωB97X-D3(BJ) relaxations of a neutral species, with its vibrations, and its single points in four functionals and with spin–orbit coupling, and its ions at that structure, its Hartree–Fock orbitals and its dipole in small fields, in PySCF, 3 runs (1 to 4 atoms): 20 to 894 s each on 4 vCPUs (AMD EPYC).", "CCSD(T) in a quadruple-zeta basis, in PySCF, 6 runs (1 atoms): 6 to 45 s each on 4 vCPUs (AMD EPYC).", "ωB97X-D3(BJ) relaxations of a cation, with its vibrations, and its single points in four functionals and with spin–orbit coupling, in PySCF, 3 runs (1 to 4 atoms): 14 to 843 s each on 4 vCPUs (AMD EPYC).", "ωB97X-D3(BJ) relaxations of an anion, with its vibrations, and its single points in four functionals and with spin–orbit coupling, in PySCF, 3 runs (1 to 4 atoms): 13 to 785 s each on 4 vCPUs (AMD EPYC)."]}